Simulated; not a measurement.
{"fragment": "CH3O", "formula": "CH3O", "face": "Ir(111)", "about": "Part of a network of reactions for the thermal atomic layer deposition of Ir on itself. The slab was cut from the crystal at rev-vdW-DF2's lattice (a = 3.859 Å), and is 11.1 Å thick, with its lowest 67% of atoms held. In rev-vdW-DF2's tests of this slab with Cl, CO and an adatom, a finer k-mesh than the energies' moved an energy of adsorption by up to 0.02 eV (1.0%), a wider cell (where the site was the same) by 0.05 eV (2.3%), and more held layers by 0.06 eV (2.9%), where the percentages are of those energies' mean size.", "method": "Plane-wave PAW DFT. rev-vdW-DF2 made the structures and vibrations, from starts that learned potentials proposed, and r²SCAN+rVV10, optB88-vdW and RPBE are single points on those structures. optB88-vdW is close kin to rev-vdW-DF2, so their agreement shows little, and RPBE has no dispersion, so it binds large fragments too weakly. A star marks what is adsorbed. Each fragment is alone in its cell on a clean face, where a film that grows is crowded and rough. Energies are electronic, with no zero-point energy unless they say so. The slab is Ir96, with its lowest 64 atoms held, in a cell of 1.03 nm² by 27.5 Å, with a dipole correction. Its k-mesh is 2×2 shifted for structures and 3×3 shifted for energies, which are extrapolated from a Gaussian smearing of 0.2 eV. Each energy had a search for lower electronic states. rev-vdW-DF2's also tested for a magnet, and the other methods have spin only where it found one. Free molecules and solids were relaxed in rev-vdW-DF2 too, in cells and meshes of their own, and each method has one cutoff for them and the slab. Atoms count as bonded within 1.22 times the sum of their covalent radii plus 0.1 Å, and hollows of different stacking aren't told apart. Wavenumbers are with the slab held still, so by the reduced mass the stretch of a bond to one of its atoms is too low, by up to about half where that atom is much the lighter.", "search": "The learned potential PET-MAD relaxed 40 starts, which were made by docking it at random sites. It then tried 16 changes to the lowest. Another learned potential relaxed 96 more starts. DFT relaxed 5 of the proposed structures.", "known_errors": ["Against 9 binding energies of H, O and small molecules on Ru, Rh and Ir, derived from measurements, the mean absolute error was 0.33 eV (29% of the mean size) in rev-vdW-DF2, 0.49 (43%) in r²SCAN+rVV10, 0.33 (29%) in optB88-vdW and 0.29 (25%) in RPBE. In rev-vdW-DF2, all of them were too strong. RPBE's error is mostly that of NH₃ and two alkanes, which it binds too weakly or not at all. In rev-vdW-DF2, 7 differences between them of over 0.2 eV (0.61 on average) were 25% off, and 100% had the right sign. So rev-vdW-DF2 missed our pass mark (0.2 eV and 25%, with differences under 50% off and 85% right in sign). Trends between faces are barely tested. No measured case had a halogen, a precursor or a large ligand, or was on Mo or a compound.", "A random 75 early fragments were searched again, about three times as hard and from another seed. In rev-vdW-DF2 that found a state over 0.1 eV lower (3% of a mean formation energy) in 6 of them, by at most 0.8 eV. The larger ones among them had had about 50 to 65 starts on PET-MAD, where later ones have 112."], "first_starts_that_became_something_else_on_PET-MAD": {"HCO* + 2 H*": 3}, "formation_energy_eV": {"reaction": "CH4(g) + H2O(g) → CH3O* + 1.5 H2(g)", "rev-vdW-DF2": 1.13, "r²SCAN+rVV10": 1.09, "optB88-vdW": 1.07, "RPBE": 1.99, "range": "0.92 eV, 70% of their mean size (0.06 eV without RPBE)", "signs": "agree"}, "in_rev-vdW-DF2": {"bonded": "O to 3 Ir", "bonds_to_the_slab_Å": {"O5–Ir(s)": [2.18, 2.19, 2.19]}, "own_bonds_Å": {"C1–H2": 1.1, "C1–H3": 1.1, "C1–H4": 1.1, "C1–O5": 1.44}, "bader_charge_e": -0.39, "bader_charges_e": {"C1": 0.45, "H2": 0.04, "H3": 0.04, "H4": 0.04, "O5": -0.97}, "work_function_eV": {"clean": 5.75, "with_it": 5.02}, "d_band_centre_of_the_bonded_atoms_when_clean_eV": -2.13, "largest_move_of_a_slab_atom_Å": 0.06, "wavenumbers_cm-1": "82 84 163 284 314 317 956 1120 1121 1398 1423 1424 2936 3026 3027", "poses_and_their_eV_above_it_on_the_structures_mesh": [["O to 3 Ir", 0.0], ["O to 2 Ir", 0.04], ["O to 1 Ir", 0.07]], "structure_Å": "C1 0.00 0.00 2.92; H2 0.00 1.04 3.26; H3 0.90 -0.52 3.28; H4 -0.91 -0.52 3.26; O5 0.01 -0.01 1.48; Ir(s) 0.02 -1.64 0.02; Ir(s) -1.39 0.80 0.03; Ir(s) 1.43 0.80 0.02"}, "run_times": ["a search for a fragment's poses with the learned potential PET-MAD (101 atoms): 302 s on 16 vCPUs (AMD EPYC).", "relaxations with a learned potential, and not DFT (101 atoms): 14 s on one shared H100.", "rev-vdW-DF2 relaxation of a slab, 6 runs (96 to 101 atoms): 58 to 185 s each on 16 vCPUs (AMD EPYC).", "rev-vdW-DF2 single point on a slab, with a search for lower electronic states, 4 runs (96 to 101 atoms): 30 to 471 s each on 16 vCPUs (AMD EPYC).", "r²SCAN+rVV10 single point on a slab, with a search for lower electronic states, 2 runs (96 to 101 atoms): 206 to 214 s each on 16 vCPUs (AMD EPYC).", "optB88-vdW single point on a slab, with a search for lower electronic states, 2 runs (96 to 101 atoms): 52 to 62 s each on 16 vCPUs (AMD EPYC).", "RPBE single point on a slab, with a search for lower electronic states, 2 runs (96 to 101 atoms): 39 to 55 s each on 16 vCPUs (AMD EPYC).", "rev-vdW-DF2 force constants of an adsorbate by finite differences in the DFT code (101 atoms): 675 s on 16 vCPUs (AMD EPYC)."]}